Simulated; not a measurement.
{"formula": "Ca3Mg5Ag", "space_group": "P-62m", "property": "optical response and colour of a metal", "method": {"name": "r²SCAN", "program": "dft", "known_error": "In our tests on 21 metals, its reflectance near 633 nm missed the measured one by 4 percentage points in the median, but by 19 to 28 in copper, TiN and AuAl₂, and in an earlier test by 38 in VN."}, "notes": ["The spectrum is that of independent particles, without local fields or spin–orbit coupling. The free electrons' damping isn't calculated, but taken as 0.1 eV. The transitions between bands are smeared by 0.1 eV, and their lifetimes, which would smooth peaks and dips, are left out.", "A reflectance is a flat surface's at normal incidence, and the colour is that of its mirror reflection in daylight. They and ε are means over polarisations. The film is free-standing and has that mean ε, and the sunlight is AM1.5G. The sphere is far smaller than the wavelength, and a value for a range is a mean over photon energy. The dip is the lowest clear local minimum from 390 to 750 nm, and its place is only rough.", "The lowest plasmon is taken as the first energy at which ε₁ rises through zero with an ε₂ under 2, or under 5 if that zero is sharp. The strongest peak of energy loss can lie far higher. Over 8 eV ε₁ often grazes zero, so the plasmon can be many eV wide, and another zero could have counted. Its energy hasn't been tested against measurement."], "structure": {"cell": {"a": 8.071, "c": 4.452}, "sites": [["Ca", "3f", 0.3976, 0, 0], ["Mg", "2d", "1/3", "2/3", 0.5], ["Mg", "3g", 0.7689, 0, 0.5], ["Ag", "1a", 0, 0, 0]], "relaxed_in": "r²SCAN", "starting_structure": "a calculated one from the Alexandria database"}, "values": {"unscreened_plasma_energy_of_free_electrons_eV": 5.27, "least_unscreened_plasma_energy_over_polarisations_eV": 5.12, "polarisation_of_plasmon_and_onset": "none, as they are those of the mean ε", "lowest_plasmon_eV": 9.85, "interband_onset_eV": null, "reflectance_percent": {"450 nm": 72, "550 nm": 77, "633 nm": 73, "650 nm": 74}, "permittivity_at_633_nm": {"ε1": -12, "ε2": 9.2}, "dip_in_reflectance": {"wavelength_nm": 630, "reflectance_percent": 73}, "interband_ε2": {"0.5 eV": 66, "0.75 eV": 31, "1 eV": 18, "1.25 eV": 12, "1.5 eV": 9.5, "2 eV": 8.8, "3 eV": 3.1, "5 eV": 2.8}, "plasmonic_quality_−ε1/ε2_at_633_nm": 1.3, "colour_CIELAB": {"L*": 90, "a*": -3, "b*": 3, "C*": 4}, "sunlight_absorbed_by_an_opaque_piece_percent": 20, "daylight_through_a_10_nm_film_percent": 42, "width_of_hyperbolic_range_eV": 0.0, "absorption_of_a_small_sphere_in_water_um2_per_um3": {"400 to 700 nm": 30, "700 to 1350 nm": 3.6}, "mean_interband_ε2_from_800_to_2500_nm": 23}, "ground_state": {"method": "r²SCAN", "program": "dft", "energy_above_hull_meV_per_atom": 80, "magnetic_order": "none"}, "notes_on_the_results": {"notes": ["The free electrons' plasma energy is 5.27 eV (5.1 across c and 5.6 along c). With the transitions between bands, the lowest plasmon lies at 9.85 eV, where the mean ε₁ rises through zero and ε₂, with the free electrons' part, is 0.29.", "Up to 8 eV, the mean ε₂ of the transitions between bands has a local peak of 3.2 at 4.7 eV. It is already over 1 at 0.3 eV, the lowest energy that is looked at, so no onset is given. A clear window, in which it stays under 1 just above the plasmon, is looked for only where the plasmon lies under 5 eV.", "At 633 nm, by axis, ε is −14 + 8.9i across c and −8.9 + 9.9i along c. Depending on the polarisation, it reflects 77% across c and 66% along c, a contrast of 11 points.", "Between 0.5 and 5 eV, a small sphere of it in water absorbs with its most prominent peak at 3.46 eV, where its cross-section for each volume is 185 μm² per μm³ and ε is −3.3 + 1.7i for the polarisation that absorbs most. The sphere's plasmon needs ε₁ near −3.5 and a small ε₂."]}, "run_times": {"this_property": ["r²SCAN single point with independent-particle optics (9 atoms, 360 k-points, 137 bands, k·p interpolation between the k-points): 1.9 min on 4 vCPUs (Intel Xeon)."]}}